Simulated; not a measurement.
{"formula": "GaCr3VSe8", "space_group": "R3m", "property": "magnetic moments under pressure", "method": {"name": "r²SCAN, from cells of slightly less and more volume with the shape and atoms relaxed, at 0 K", "program": "dft", "known_error": "In our tests of r²SCAN on three strongly magnetic metals, the net moment's fall with pressure was within 12% of the measured one in two of them, but three times too small in YFe₂, and in 29 crystals whose d ln m/d ln V was 1 or more, another meta-GGA found no magnetic order in half, and typically differed by a factor of two in the rest."}, "notes": ["The remaining notes are on the crystal's structure and ground state.", "Without a U, r²SCAN can turn an insulating sulfide or selenide with moments into a metal, as r²SCAN did GaV₄S₈ in our tests, though most such metals had no gap in HSE06 either.", "r²SCAN can give a metal moments that are too large, or that the real one lacks, and can choose the wrong order."], "caution": "Some of these results are doubtful; see the notes after them.", "structure": {"cell": {"a": 7.368, "c": 17.871}, "sites": [["Ga", "3a", 0, 0, 0], ["Cr", "9b", 0.1573, 0.8427, 0.4585], ["V", "3a", 0, 0, 0.6046], ["Se", "3a", 0, 0, 0.3775], ["Se", "3a", 0, 0, 0.8647], ["Se", "9b", 0.1518, 0.8482, 0.708], ["Se", "9b", 0.1684, 0.8316, 0.2035]], "relaxed_in": "r²SCAN", "starting_structure": "a calculated one from the Materials Project"}, "values": {"log_moment_slope_with_log_volume": 0.42, "hydrostatic_bulk_modulus_GPa": 57.9}, "ground_state": {"method": "r²SCAN", "program": "dft", "energy_above_hull_meV_per_atom": 10, "magnetic_order": "ferromagnetic"}, "notes_on_the_results": {"notes": ["With 2% less and more volume (steps of 0.02 in ln V), and the shape and atoms relaxed, in the same magnetic order, the pressure changes by +1.21 and −1.10 GPa, which is a bulk modulus of 57.9 GPa. Each 1% of volume changes a by 0.33% and c by 0.34%.", "The integral of the spin density's size, which is 1.01 μB per atom, changes by −0.84% when squeezed and by +0.85% when stretched, so d ln m/d ln V is 0.42. The net moment doesn't change.", "Its elastic constants didn't settle whether the structure is mechanically stable, and these results are for it with its symmetry kept.", "The remaining notes are on the crystal's structure and ground state.", "The gap depends on the magnetic order: on the k-points of the final runs in r²SCAN, an order with opposed spins at +12.8 meV per Cr or V atom has a gap of about 0.4 eV, where the given order has none.", "The V ions lie on a symmetry axis and, by a rough count from the net moment, may have their d level partly filled, and no run started from a Jahn–Teller distortion that alternates from ion to ion. So r²SCAN could have missed a gap that needs such a distortion, or an order of the orbitals or charges."]}, "run_times": {"this_property": ["r²SCAN relaxation in a fixed cell, 5 runs (13 atoms, 7×7×7 k-mesh, spin-polarised): from 36 s (1 step) to 2.8 min (6 steps) on 16 vCPUs (AMD EPYC), summing to 7.7 min."]}}